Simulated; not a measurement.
{"formula": "Y2ZnO4", "space_group": "C2/m", "property": "electric field gradients and quadrupole couplings", "method": {"name": "r²SCAN", "program": "dft", "known_error": "In our tests on 74 crystals, 83 quadrupole couplings of various elements lay typically 10% from the measured ones, and within 25% four times in five, though small ones can be far off."}, "notes": ["The gradients are for atoms at rest. Vzz is the tensor's principal value of largest size. A coupling is the size of eQVzz/h, for the isotope's tabulated quadrupole moment Q (Stone, IAEA, INDC(NDS)-0833, 2021). A site's number counts its element's sites in the structure's order.", "The remaining notes are on the crystal's structure and ground state.", "The gap in r²SCAN is typically 20 to 30% too narrow, by our tests."], "caution": "Some of these results are doubtful; see the notes after them.", "values": {"sites": {"Y1": {"Vzz_1e21_V_per_m2": -4.72, "asymmetry": 0.96}, "Y2": {"Vzz_1e21_V_per_m2": 8.67, "asymmetry": 0.26}, "Zn": {"Vzz_1e21_V_per_m2": -15.7, "asymmetry": 0.07, "Vzz_axis": "towards a neighbouring O", "isotope": "67Zn", "quadrupole_coupling_size_MHz": 46.2, "highest_NQR_line_MHz": 13.8}, "O1": {"Vzz_1e21_V_per_m2": -1.1, "asymmetry": 0.94, "isotope": "17O", "quadrupole_coupling_size_MHz": 0.679, "highest_NQR_line_MHz": 0.181}, "O2": {"Vzz_1e21_V_per_m2": -2.97, "asymmetry": 0.46, "isotope": "17O", "quadrupole_coupling_size_MHz": 1.84, "highest_NQR_line_MHz": 0.532}, "O3": {"Vzz_1e21_V_per_m2": 5.52, "asymmetry": 0.35, "isotope": "17O", "quadrupole_coupling_size_MHz": 3.42, "highest_NQR_line_MHz": 1.0}, "O4": {"Vzz_1e21_V_per_m2": 5.35, "asymmetry": 0.28, "isotope": "17O", "quadrupole_coupling_size_MHz": 3.31, "highest_NQR_line_MHz": 0.979}}}, "structure": {"cell": {"a": 13.357, "b": 3.541, "c": 9.724, "beta": 121.08}, "sites": [["Y", "4i", 0.1132, 0, 0.4517], ["Y", "4i", 0.3433, 0, 0.1874], ["Zn", "4i", 0.349, 0, 0.7898], ["O", "4i", 0.0809, 0, 0.6544], ["O", "4i", 0.2548, 0, 0.3677], ["O", "4i", 0.298, 0, 0.9326], ["O", "4i", 0.4546, 0, 0.7211]], "relaxed_in": "r²SCAN", "starting_structure": "a guess, made by putting other elements into another crystal's structure, and relaxing or resizing it with learned potentials"}, "ground_state": {"method": "r²SCAN", "program": "dft", "energy_above_hull_meV_per_atom": 63, "magnetic_order": "none"}, "notes_on_the_results": {"notes": ["Where the asymmetry is near 1, Vzz's sign and axis say little."]}, "run_times": {"this_property": ["r²SCAN single point with electric field gradients (14 atoms, 225 k-points): 6 s on 16 vCPUs (AMD EPYC)."]}}